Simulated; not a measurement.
{"formula": "Pr2Co2Al", "space_group": "Immm", "property": "electron–phonon coupling and superconductivity", "method": {"name": "An attempt at harmonic phonons and their coupling to the electrons by linear response in r²SCAN, without spin–orbit coupling, and then at the isotropic Eliashberg equations, with an assumed μ* of 0.13, the conventional value (arXiv:cond-mat/9604124), which we take at the phonons' root mean square energy", "program": "our DFT code", "known_error": "In our tests on 39 superconductors it gave 0.3 to 5.5 times the measured transition temperature, and typically 1.3 times, on 20 its λ was typically 1.5 times the value inferred from experiment, and a few metals that hardly superconduct, or don't, got transitions of up to 12 K, but no crystal in those tests has 4f moments."}, "notes": ["Our DFT code relaxed the crystal again in r²SCAN, where its volume is 4.3% smaller, its cell's proportions change by 12% and its atoms move by up to 0.11 Å. Linear response gave its harmonic phonons and their coupling to the electrons, on a mesh that stands for a supercell 12 Å wide. The electrons' smearing of 0.4 eV, with which the phonons were calculated, can hide a weak charge-density wave. For the sums over the Fermi surface, the phonons and their coupling were interpolated onto a much denser mesh.", "Spin fluctuations are left out, and if they are strong here they would lower the transition, or remove it. The 4f moments of Pr, which would break the pairs and could remove any transition, are left out.", "The remaining notes are on the crystal's structure and ground state.", "Pr is calculated as trivalent, with its 4f electrons held in the core, so their moment and levels are left out. Its PAW file is pslibrary's, regenerated with an added f projector that was set by agreement with VASP.", "r²SCAN puts the magnetic metals Cr, Fe and Co too low in energy beside many of their compounds, so one that has been made can seem unstable, most of all where that element is among its competing phases.", "r²SCAN can give a metal moments that are too large, or that the real one lacks, and can choose the wrong order."], "caution": "Some of these results are doubtful; see the notes after them.", "values": {"electron_phonon_coupling_lambda": null, "superconducting_temperature_without_4f_moments_K": null}, "structure": {"cell": {"a": 4.304, "b": 5.159, "c": 9.452}, "sites": [["Pr", "4i", 0, 0, 0.3082], ["Co", "4g", 0, 0.2659, 0], ["Al", "2b", 0, 0.5, 0.5]], "relaxed_in": "r²SCAN", "starting_structure": "a measured one from the Crystallography Open Database"}, "ground_state": {"method": "r²SCAN", "program": "our DFT code", "energy_above_hull_meV_per_atom": 99, "magnetic_order_without_4f_moments": "ferromagnetic"}, "notes_on_the_results": {"notes": ["No value is given. The ground state has moments, which a run in PBEsol didn't keep, and this calculation is of the crystal without them.", "The run's numbers follow all the same. They may be far off.", "Coupling: λ = 0.69, with 0.82 states per eV per atom at r²SCAN's Fermi level. The phonons that couple have a logarithmic mean of 11.9 meV and a root mean square of 14.5 meV, so λ⟨ω²⟩ = 146 meV². That product goes inversely as the mass of the atoms that move, so it weighs light atoms most, and compares the strength of scattering only between crystals of like masses. The highest phonon is 32.0 meV.", "Phonons under 12.3 meV give half of λ. By wavevector, the 34% of the zone that couples most strongly gives half. The three lowest of the 15 branches give 28%. By the atoms that move, Pr gives 0.32, Co gives 0.33 and Al gives 0.04.", "Transition: the isotropic Eliashberg equations give 3.3 K with an assumed repulsion of μ* = 0.13 at the phonons' root mean square energy, 4.5 K with 0.10 and 2.3 K with 0.16. McMillan's formula gives 3.6 K, and Allen and Dynes's 3.7 K.", "The anisotropic equations, which let the gap vary over the Fermi surface as it can in a clean crystal, and follow the density of states away from the Fermi level, give 3.3 K. At a quarter of that temperature, the middle 90% of the states at the Fermi level have gaps of 0.38 to 0.61 meV, a spread of 45% of their mean.", "The coupling makes the electrons 1 + λ = 1.69 times as heavy, and with that their heat capacity over the temperature is γ = 16.28 mJ/(mol K²) per formula unit. The bands alone give a plasma energy of E = 3.0 eV and a Fermi speed of v = 0.30 × 10⁶ m/s, in the mean over directions. Without defects, the London penetration depth is then ħc√(1 + λ)/E = 84 nm. Mitrović's fit gives a superconducting gap of Δ = 0.512 meV for the isotropic transition, and so a coherence length of ħv/(πΔ(1 + λ)) = 71.4 nm.", "With an eighth of the points on the mesh for the Fermi surface, λ comes out within 1%, and the transition within 0.1 K. The full mesh's density of states is within 3% of the converged one. The phonons' own mesh wasn't refined. At q = (0, 0.5, 0.5) and q = (0.5, 0, 0.5) in the reciprocal axes of the cell that is given, where a distortion would double the primitive cell, the phonons are merely interpolated, so an instability there could be missed.", "The remaining notes are on the crystal's structure and ground state.", "Its cell's c ends 8% longer than in the measured structure from which it began, which is beyond the usual error."]}, "run_times": {"this_property": ["Our DFT code, r²SCAN single point, 2 runs (5 atoms): 10 s (96 k-points) and 24 s (864 k-points) on 4 vCPUs (Intel Xeon).", "Our DFT code, r²SCAN relaxation, 2 runs (5 atoms, 432 k-points): 19 s (2 steps) and 44 s (8 steps) on 4 vCPUs (Intel Xeon).", "Our DFT code, r²SCAN DFPT electron–phonon coupling with its ground state, Boltzmann resistivity and Eliashberg equations (5 atoms, 432 k-points, 16-point q-mesh, 8,192-point fine k- and q-mesh): 99 min on 60 vCPUs (Intel Xeon).", "Together these used 99 vCPU-hours."]}}